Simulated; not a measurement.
{"formula": "TiSn4O10", "space_group": "P-1", "property": "electric field gradients and quadrupole couplings", "method": {"name": "r²SCAN", "program": "dft", "known_error": "In our tests on 74 crystals, 83 quadrupole couplings of various elements lay typically 10% from the measured ones, and within 25% four times in five, though small ones can be far off."}, "notes": ["The gradients are for atoms at rest. Vzz is the tensor's principal value of largest size. A coupling is the size of eQVzz/h, for the isotope's tabulated quadrupole moment Q (Stone, IAEA, INDC(NDS)-0833, 2021). A site's number counts its element's sites in the structure's order.", "Spin–orbit coupling is left out, which can move the gradients at and beside Sn. In our tests it moved some heavy elements' by next to nothing, and Bi's in Bi₂Se₃ by over half.", "The remaining notes are on the crystal's structure and ground state.", "The gap in r²SCAN is typically 20 to 30% too narrow, by our tests."], "caution": "Some of these results are doubtful; see the notes after them.", "values": {"sites": {"Ti": {"Vzz_1e21_V_per_m2": -2.41, "asymmetry": 0.85, "Vzz_axis": "at 40° to its shortest bond (to O)", "isotope": "49Ti", "quadrupole_coupling_size_MHz": 14.4, "highest_NQR_line_MHz": 2.85}, "Sn1": {"Vzz_1e21_V_per_m2": 6.77, "asymmetry": 0.2}, "Sn2": {"Vzz_1e21_V_per_m2": -4.76, "asymmetry": 0.67}, "Sn3": {"Vzz_1e21_V_per_m2": 6.33, "asymmetry": 0.19}, "Sn4": {"Vzz_1e21_V_per_m2": 5.41, "asymmetry": 0.61}, "Sn5": {"Vzz_1e21_V_per_m2": -4.92, "asymmetry": 0.53}, "O1": {"Vzz_1e21_V_per_m2": -7.43, "asymmetry": 0.58, "isotope": "17O", "quadrupole_coupling_size_MHz": 4.6, "highest_NQR_line_MHz": 1.3}, "O2": {"Vzz_1e21_V_per_m2": -7.54, "asymmetry": 0.58, "isotope": "17O", "quadrupole_coupling_size_MHz": 4.67, "highest_NQR_line_MHz": 1.32}, "O3": {"Vzz_1e21_V_per_m2": -7.4, "asymmetry": 0.58, "isotope": "17O", "quadrupole_coupling_size_MHz": 4.58, "highest_NQR_line_MHz": 1.3}, "O4": {"Vzz_1e21_V_per_m2": -7.42, "asymmetry": 0.57, "isotope": "17O", "quadrupole_coupling_size_MHz": 4.59, "highest_NQR_line_MHz": 1.3}, "O5": {"Vzz_1e21_V_per_m2": -10.5, "asymmetry": 0.06, "isotope": "17O", "quadrupole_coupling_size_MHz": 6.5, "highest_NQR_line_MHz": 1.95}, "O6": {"Vzz_1e21_V_per_m2": -8.33, "asymmetry": 0.2, "isotope": "17O", "quadrupole_coupling_size_MHz": 5.16, "highest_NQR_line_MHz": 1.53}, "O7": {"Vzz_1e21_V_per_m2": -8.34, "asymmetry": 0.2, "isotope": "17O", "quadrupole_coupling_size_MHz": 5.16, "highest_NQR_line_MHz": 1.54}, "O8": {"Vzz_1e21_V_per_m2": -10.3, "asymmetry": 0.15, "isotope": "17O", "quadrupole_coupling_size_MHz": 6.35, "highest_NQR_line_MHz": 1.9}, "O9": {"Vzz_1e21_V_per_m2": -10.5, "asymmetry": 0.2, "isotope": "17O", "quadrupole_coupling_size_MHz": 6.48, "highest_NQR_line_MHz": 1.93}, "O10": {"Vzz_1e21_V_per_m2": -10.4, "asymmetry": 0.24, "isotope": "17O", "quadrupole_coupling_size_MHz": 6.44, "highest_NQR_line_MHz": 1.91}}}, "structure": {"cell": {"a": 4.732, "b": 5.679, "c": 13.373, "alpha": 78.88, "beta": 89.95, "gamma": 89.94}, "sites": [["Ti", "2i", 0, 0.3982, 0.8014], ["Sn", "1a", 0, 0, 0], ["Sn", "1e", 0.5, 0.5, 0], ["Sn", "2i", 0, 0.7963, 0.6016], ["Sn", "2i", 0.4977, 0.3003, 0.6025], ["Sn", "2i", 0.4998, 0.1015, 0.1995], ["O", "2i", 0.1895, 0.3236, 0.9343], ["O", "2i", 0.1914, 0.5253, 0.3325], ["O", "2i", 0.1911, 0.7026, 0.7435], ["O", "2i", 0.1907, 0.9063, 0.142], ["O", "2i", 0.1909, 0.1184, 0.5399], ["O", "2i", 0.2937, 0.2161, 0.7413], ["O", "2i", 0.2939, 0.4177, 0.1385], ["O", "2i", 0.3067, 0.6175, 0.5387], ["O", "2i", 0.3121, 0.0229, 0.3395], ["O", "2i", 0.3115, 0.8219, 0.9409]], "relaxed_in": "r²SCAN", "starting_structure": "a calculated one from the Materials Project"}, "ground_state": {"method": "r²SCAN", "program": "dft", "energy_above_hull_meV_per_atom": 21, "magnetic_order": "none"}, "notes_on_the_results": {"notes": ["Where the asymmetry is near 1, Vzz's sign and axis say little."]}, "run_times": {"this_property": ["r²SCAN single point with electric field gradients (30 atoms, 112 k-points): 25 s on 16 vCPUs (AMD EPYC)."]}}